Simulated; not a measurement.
{"material": "amorphous Hf₀.₆Ti₀.₄O₂ on monolayer MoSe₂", "family": "amorphous insulators on monolayer channels", "design": {"channel": "MoSe2", "host": "Hf", "guest": "Ti", "share": 0.4, "nitrogen": 0}, "what": "one cell of amorphous Hf₀.₆Ti₀.₄O₂", "formula": "Hf21Ti14O70", "method": "Quenched from the melt with the learned potential PET-MAD, which also gave the vibrations, and relaxed with its cell in r²SCAN (our DFT code). The gap with vibrations is from one snapshot, so its difference from the gap at rest is noisy. A gap is at Γ. It passes over one filled level for every 20 anions, and up to as many empty ones that are spread over fewer than ten atoms. The optical permittivity is from r²SCAN in VASP.", "check_against_measurements": {"summary": "This method failed its check, against 20 barriers for holes by photoemission on MoS₂ and WS₂ of one or more layers. A change of insulator was 1.31 eV off (root mean square), where 0.5 was allowed and predicting no change gives 1.28. The values were 1.0 eV off, and the worst, one each of TiO₂ and ZnO, 2.5 eV. Three changes of channel on silica were 0.95 eV off, against 0.57. Six conduction edges by internal photoemission were from 0.4 eV too low to 1.4 eV too high. These figures are from before hydrogen was tethered to the anions in the melt. The channel's gap, which the barrier for electrons subtracts, is unchecked, as are the density, the permittivity and the bonds.", "properties": {}}, "caveats": ["By our own rule, a cell is partly crystallised if its cations' strongest Bragg peak is over half a perfect crystal's. Glassy ones have 0.15 to 0.4 of it, and some lie between.", "The hybrid's gaps of these glasses can miss those of real films by about 2 eV either way. Silica's is 9.9 eV against a measured 8.9 (Afanas'ev and Stesmans, 2000)."], "quench_ps": 14.4, "partly_crystallised": false, "density_g_cm3": 6.493, "optical_permittivity_zz": 4.227, "gap_ev": {"r2scan": 3.709, "hse06": 4.939, "dielectric_dependent_pbe0": 5.578, "dielectric_dependent_pbe0_with_vibrations": 5.086}, "cations": {"Hf": {"anions_around": 6.286, "median_bond_angstrom": 2.095}, "Ti": {"anions_around": 5.286, "median_bond_angstrom": 1.923}}, "largest_force_left_ev_angstrom": 0.046, "structure_from_learned_potential": {"lattice_angstrom": [[11.239, 0.0, 0.0], [0.0, 11.239, 0.0], [0.0, 0.0, 11.239]], "sites_fractional": [["O", 0.8149, 0.0153, 0.1318], ["O", 0.0516, 0.7541, 0.5415], ["O", 0.8463, 0.6347, 0.9672], ["O", 0.2156, 0.9861, 0.9904], ["O", 0.6239, 0.1504, 0.1274], ["O", 0.0697, 0.199, 0.8041], ["Hf", 0.548, 0.4481, 0.7039], ["Hf", 0.951, 0.4016, 0.4644], ["Ti", 0.1291, 0.0476, 0.8628], ["Hf", 0.603, 0.0804, 0.2896], ["Hf", 0.2024, 0.8347, 0.0965], ["Hf", 0.4159, 0.7768, 0.6312], ["Hf", 0.9299, 0.7957, 0.4239], ["O", 0.9031, 0.3934, 0.8613], ["O", 0.281, 0.8208, 0.5114], ["O", 0.1526, 0.4711, 0.8827], ["Hf", 0.7506, 0.4882, 0.9078], ["O", 0.7183, 0.5322, 0.7234], ["O", 0.0057, 0.6846, 0.2935], ["Ti", 0.1002, 0.757, 0.7864], ["O", 0.3891, 0.3871, 0.7436], ["O", 0.5873, 0.8401, 0.9398], ["Ti", 0.1172, 0.5665, 0.268], ["Hf", 0.6705, 0.0005, 0.0114], ["O", 0.8644, 0.1252, 0.7612], ["O", 0.7448, 0.7934, 0.0948], ["O", 0.3828, 0.6163, 0.5207], ["O", 0.0857, 0.5173, 0.4348], ["O", 0.2289, 0.9047, 0.2533], ["O", 0.4444, 0.3077, 0.0953], ["Ti", 0.6246, 0.8058, 0.2389], ["Hf", 0.906, 0.215, 0.9218], ["O", 0.8335, 0.2458, 0.5279], ["Ti", 0.0355, 0.4782, 0.7651], ["O", 0.6263, 0.6217, 0.9283], ["O", 0.5761, 0.9356, 0.1611], ["O", 0.464, 0.611, 0.7339], ["O", 0.8097, 0.533, 0.1982], ["Hf", 0.9286, 0.1152, 0.3957], ["O", 0.3994, 0.446, 0.2955], ["O", 0.2388, 0.6624, 0.1423], ["O", 0.0052, 0.0782, 0.9929], ["O", 0.4638, 0.7951, 0.3306], ["Ti", 0.6773, 0.2687, 0.4586], ["O", 0.847, 0.601, 0.4891], ["O", 0.7375, 0.1639, 0.9424], ["O", 0.0433, 0.2389, 0.4675], ["Hf", 0.1911, 0.6438, 0.5274], ["O", 0.7999, 0.7655, 0.7641], ["O", 0.7845, 0.734, 0.3024], ["Hf", 0.5751, 0.2515, 0.989], ["O", 0.9951, 0.6316, 0.7597], ["O", 0.9487, 0.0378, 0.5656], ["Ti", 0.1823, 0.5526, 0.0308], ["O", 0.4301, 0.0737, 0.3185], ["O", 0.1442, 0.7284, 0.9329], ["O", 0.1819, 0.4332, 0.144], ["O", 0.945, 0.9464, 0.3315], ["O", 0.2418, 0.6373, 0.3498], ["O", 0.4097, 0.8704, 0.7822], ["Hf", 0.9768, 0.1978, 0.6454], ["O", 0.8108, 0.8426, 0.5514], ["O", 0.3699, 0.8388, 0.0183], ["O", 0.4674, 0.9393, 0.5395], ["O", 0.5976, 0.3571, 0.5622], ["O", 0.3472, 0.5772, 0.9535], ["Hf", 0.8226, 0.3462, 0.1942], ["Ti", 0.7506, 0.5733, 0.3528], ["Hf", 0.4276, 0.6122, 0.3463], ["Ti", 0.1032, 0.2854, 0.2008], ["O", 0.5656, 0.2681, 0.3263], ["O", 0.9968, 0.3847, 0.2823], ["Hf", 0.478, 0.6952, 0.0026], ["Ti", 0.7354, 0.7648, 0.9242], ["O", 0.0342, 0.5826, 0.1005], ["Hf", 0.8931, 0.6913, 0.1388], ["O", 0.246, 0.2483, 0.2579], ["Hf", 0.3044, 0.5315, 0.7798], ["O", 0.0108, 0.8455, 0.1085], ["O", 0.9534, 0.2925, 0.0842], ["O", 0.7828, 0.406, 0.3785], ["Hf", 0.8438, 0.9483, 0.7177], ["O", 0.5317, 0.6699, 0.1688], ["O", 0.0312, 0.1339, 0.2394], ["Hf", 0.745, 0.6784, 0.6241], ["O", 0.2743, 0.0605, 0.7986], ["O", 0.1691, 0.5047, 0.6577], ["O", 0.6596, 0.916, 0.3647], ["O", 0.5063, 0.0804, 0.9356], ["O", 0.9728, 0.3849, 0.6414], ["O", 0.7968, 0.928, 0.9007], ["Ti", 0.3782, 0.9732, 0.8977], ["O", 0.6793, 0.9868, 0.6791], ["O", 0.7937, 0.1931, 0.3011], ["O", 0.7147, 0.3756, 0.0517], ["Ti", 0.6275, 0.9391, 0.5365], ["Ti", 0.4105, 0.2957, 0.2505], ["Hf", 0.3522, 0.9206, 0.3772], ["O", 0.0471, 0.9174, 0.7845], ["O", 0.6469, 0.1068, 0.4736], ["O", 0.5954, 0.7623, 0.5889], ["O", 0.6096, 0.3719, 0.8523], ["O", 0.2414, 0.7086, 0.7097], ["O", 0.6033, 0.5881, 0.397], ["Ti", 0.9656, 0.0029, 0.1428]]}, "structure_after_r2scan": {"lattice_angstrom": [[11.23, -0.248, 0.223], [-0.248, 11.038, 0.174], [0.223, 0.174, 11.439]], "sites_fractional": [["O", 0.8178, 0.0161, 0.1268], ["O", 0.0515, 0.7703, 0.5281], ["O", 0.8424, 0.6329, 0.9653], ["O", 0.2164, 0.9782, 0.99], ["O", 0.6498, 0.1725, 0.1322], ["O", 0.0781, 0.2043, 0.7992], ["Hf", 0.5398, 0.4386, 0.7023], ["Hf", 0.9628, 0.3935, 0.4562], ["Ti", 0.1367, 0.0556, 0.8665], ["Hf", 0.6253, 0.0828, 0.2896], ["Hf", 0.2019, 0.8275, 0.1008], ["Hf", 0.4117, 0.7825, 0.6304], ["Hf", 0.9249, 0.7909, 0.4231], ["O", 0.8961, 0.3957, 0.857], ["O", 0.2809, 0.8298, 0.5082], ["O", 0.1369, 0.4799, 0.8745], ["Hf", 0.7419, 0.4885, 0.8993], ["O", 0.7103, 0.53, 0.7211], ["O", 0.998, 0.6884, 0.2867], ["Ti", 0.1032, 0.7622, 0.7962], ["O", 0.3753, 0.3814, 0.7424], ["O", 0.5885, 0.8404, 0.9476], ["Ti", 0.1081, 0.5753, 0.2722], ["Hf", 0.6772, 0.0014, 0.0099], ["O", 0.8701, 0.1284, 0.7622], ["O", 0.7441, 0.7897, 0.0925], ["O", 0.3753, 0.6239, 0.523], ["O", 0.063, 0.5431, 0.4478], ["O", 0.2433, 0.8995, 0.2496], ["O", 0.4434, 0.2903, 0.1103], ["Ti", 0.6263, 0.8049, 0.2395], ["Hf", 0.9059, 0.219, 0.9255], ["O", 0.8413, 0.2354, 0.5251], ["Ti", 0.0288, 0.483, 0.7555], ["O", 0.6205, 0.622, 0.9247], ["O", 0.5845, 0.9434, 0.1662], ["O", 0.4633, 0.6064, 0.7274], ["O", 0.7924, 0.5255, 0.1986], ["Hf", 0.9363, 0.1103, 0.3992], ["O", 0.4099, 0.4353, 0.3078], ["O", 0.2277, 0.6459, 0.1453], ["O", 0.0165, 0.0914, 0.996], ["O", 0.4681, 0.7954, 0.3339], ["Ti", 0.6898, 0.2684, 0.4654], ["O", 0.831, 0.6176, 0.4885], ["O", 0.7323, 0.1688, 0.9335], ["O", 0.0547, 0.238, 0.4634], ["Hf", 0.1855, 0.655, 0.5267], ["O", 0.7938, 0.7679, 0.763], ["O", 0.7793, 0.7304, 0.2937], ["Hf", 0.5683, 0.2503, 0.9909], ["O", 0.9949, 0.64, 0.7519], ["O", 0.9563, 0.0365, 0.5705], ["Ti", 0.173, 0.5365, 0.0258], ["O", 0.4456, 0.0908, 0.3186], ["O", 0.1402, 0.7257, 0.9392], ["O", 0.1862, 0.3841, 0.0895], ["O", 0.9451, 0.9462, 0.3286], ["O", 0.2423, 0.6323, 0.3526], ["O", 0.4111, 0.8718, 0.7838], ["Hf", 0.9898, 0.1985, 0.6466], ["O", 0.8081, 0.8505, 0.5491], ["O", 0.3681, 0.8316, 0.0198], ["O", 0.4701, 0.9422, 0.5361], ["O", 0.6021, 0.3507, 0.5652], ["O", 0.339, 0.5749, 0.9495], ["Hf", 0.7676, 0.3297, 0.1902], ["Ti", 0.746, 0.5688, 0.3557], ["Hf", 0.4239, 0.6068, 0.3519], ["Ti", 0.1316, 0.2829, 0.2119], ["O", 0.6005, 0.2824, 0.3178], ["O", 0.0497, 0.4035, 0.2869], ["Hf", 0.4743, 0.6901, 0.007], ["Ti", 0.7348, 0.7647, 0.9257], ["O", 0.03, 0.5646, 0.1083], ["Hf", 0.8867, 0.6809, 0.1343], ["O", 0.2601, 0.244, 0.283], ["Hf", 0.2997, 0.5303, 0.7765], ["O", 0.0107, 0.848, 0.1096], ["O", 0.8996, 0.2887, 0.0879], ["O", 0.799, 0.4029, 0.3789], ["Hf", 0.8422, 0.9527, 0.7134], ["O", 0.523, 0.6702, 0.1716], ["O", 0.0354, 0.1395, 0.2364], ["Hf", 0.7348, 0.6844, 0.6257], ["O", 0.288, 0.0739, 0.8089], ["O", 0.1684, 0.5073, 0.6542], ["O", 0.6663, 0.9149, 0.3642], ["O", 0.5081, 0.0743, 0.9522], ["O", 0.9712, 0.3835, 0.6346], ["O", 0.8004, 0.931, 0.899], ["Ti", 0.3796, 0.9705, 0.9003], ["O", 0.6808, 0.9893, 0.676], ["O", 0.7993, 0.1762, 0.3104], ["O", 0.6843, 0.3921, 0.0448], ["Ti", 0.6315, 0.9414, 0.5353], ["Ti", 0.426, 0.2812, 0.2653], ["Hf", 0.3606, 0.9247, 0.3729], ["O", 0.0581, 0.9246, 0.79], ["O", 0.6401, 0.1073, 0.4736], ["O", 0.5899, 0.7655, 0.5874], ["O", 0.5946, 0.3659, 0.8495], ["O", 0.2385, 0.7144, 0.7104], ["O", 0.5977, 0.5806, 0.3996], ["Ti", 0.9682, 0.0063, 0.1422]]}, "run_times": ["r²SCAN and HSE06 on the channel in our DFT code, 2 runs (3 to 12 atoms): 10 to 58 s each on 16 vCPUs (AMD EPYC).", "melt, quench and vibrations of the glass with PET-MAD, 6 runs (105 atoms): 1,919 to 3,175 s each on 4 vCPUs (AMD EPYC).", "r²SCAN relaxation of the glass in our DFT code, 6 runs (105 atoms): 136 to 359 s each on 16 vCPUs (AMD EPYC).", "levels of the glass in our DFT code, once with HSE06 and twice with dielectric-dependent PBE0, 6 runs (105 atoms): 445 to 846 s each on 16 vCPUs (AMD EPYC, Intel Xeon).", "melt and quench of the film with PET-MAD, 16 runs (132 atoms): 1,866 to 3,560 s each on 4 vCPUs (AMD EPYC).", "relaxation of the sheet on the film with PET-MAD and D3, 16 runs (168 atoms): 516 to 724 s each on 4 vCPUs (AMD EPYC).", "r²SCAN+rVV10 relaxation of the stack in our DFT code, 16 runs (168 atoms): 108 to 250 s each on 16 vCPUs (AMD EPYC, Intel Xeon)."]}